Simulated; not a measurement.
{"formula": "La8Cu3O16", "space_group": "P1", "property": "spontaneous polarisation and its reversal", "method": {"name": "r²SCAN, with a search for a non-polar structure from which the Berry phase could be followed, at 0 K", "program": "The DFT code, with our own scripts for that search", "known_error": "The error of these figures isn't known, since our tests against measurement counted no such run."}, "notes": ["References were sought only in the cell of the crystal's magnetic order. An antipolar order that needs a larger cell wasn't tried, and could lie far lower, even below the crystal.", "The search can miss a real ferroelectric, as in our tests it did NaNO₂, which reverses by turning its groups.", "The remaining notes are on the crystal's structure and ground state.", "r²SCAN can choose the wrong magnetic order, or give one to a crystal that really has none."], "caution": "Some of these results are doubtful; see the notes after them.", "structure": {"cell": {"a": 7.092, "b": 7.483, "c": 8.355, "alpha": 116.67, "beta": 96.7, "gamma": 105.22}, "sites": [["La", "1a", 0, 0, 0], ["La", "1a", -0.0017, 0.4815, 0.9964], ["La", "1a", 0.0009, 0.2417, 0.4864], ["La", "1a", 0.0072, 0.7248, 0.4841], ["La", "1a", 0.5479, 0.2027, 0.1345], ["La", "1a", 0.5516, 0.6879, 0.1378], ["La", "1a", 0.5547, 0.449, 0.6226], ["La", "1a", 0.5581, 0.934, 0.6244], ["Cu", "1a", 0.2778, 0.7157, 0.8116], ["Cu", "1a", 0.2766, 0.2145, 0.8093], ["Cu", "1a", 0.2775, 0.9648, 0.3106], ["O", "1a", 0.2731, 0.8382, 0.0595], ["O", "1a", 0.2792, 0.7246, 0.3102], ["O", "1a", 0.2819, 0.4703, 0.8113], ["O", "1a", 0.2733, 0.96, 0.8094], ["O", "1a", 0.2805, 0.5954, 0.5697], ["O", "1a", 0.2734, 0.3367, 0.0536], ["O", "1a", 0.2755, 0.2052, 0.3111], ["O", "1a", 0.2821, 0.0897, 0.5591], ["O", "1a", 0.6428, 0.0979, 0.3965], ["O", "1a", 0.6454, 0.8563, 0.8952], ["O", "1a", 0.6348, 0.3466, 0.9043], ["O", "1a", 0.6499, 0.6065, 0.4044], ["O", "1a", 0.9047, 0.3286, 0.2191], ["O", "1a", 0.9107, 0.8222, 0.2163], ["O", "1a", 0.9104, 0.5675, 0.7111], ["O", "1a", 0.9204, 0.0864, 0.7212]], "relaxed_in": "r²SCAN", "starting_structure": "a calculated one from the Materials Project"}, "values": {"spontaneous_polarisation_μC_per_cm2": null, "switching_barrier_upper_bound_meV_per_atom": null, "polar_well_depth_upper_bound_meV_per_atom": null, "ideal_switching_field_upper_bound_MV_per_cm": null}, "ground_state": {"method": "r²SCAN", "program": "dft", "energy_above_hull_meV_per_atom": 45, "magnetic_order": "antiferromagnetic"}, "notes_on_the_results": {"notes": ["This run failed a check, so its figures are only in these notes, as calculated, and aren't given as values. The non-polar structure that was found is so distant that, without a firm path to it, it says little of the polar well.", "No polarisation or barrier is given. The reference is a non-polar structure halfway to the reversed crystal, but it came out with no gap, or one under 0.15 eV, which in a magnet may be a failing of the calculation. Each atom is taken straight to a nearby place of its kind in the reversed copy, so routes on which a group turns far, and most on which layers slide, aren't tried.", "Relaxed with its symmetry held, the reference has space group P-1, and came out 80.0 meV per atom above the crystal.", "With its own axes and origin, it has a = 7.016 Å, b = 7.773 Å, c = 8.575 Å, alpha = 89.98°, beta = 70.59° and gamma = 73.36°, with La at 2i (0.2813, 0.6864, 0.1613), La at 2i (0.2941, 0.173, 0.1629), La at 2i (0.3188, 0.168, 0.6886), La at 2i (0.331, 0.6718, 0.6862), Cu at 1a (0, 0, 0), Cu at 1b (0, 0, 0.5), Cu at 1c (0, 0.5, 0), O at 2i (0.0035, 0.7432, 0.0044), O at 2i (0.0126, 0.9898, 0.7022), O at 2i (0.0286, 0.4978, 0.7777), O at 2i (0.275, 0.9281, 0.9186), O at 2i (0.4212, 0.1433, 0.3969), O at 2i (0.4477, 0.6397, 0.3894), O at 2i (0.4771, 0.3921, 0.1275) and O at 2i (0.498, 0.1399, 0.8744).", "This reference did relax, but we give no depth for the polar well where a calculation on its route failed or is in doubt.", "The search found only far references, which take a large shear, or a shift of over 1.2 Å for some atom or 0.56 Å as a root mean square. A real crystal may well not switch by so long a route.", "The remaining notes are on the crystal's structure and ground state.", "Without a U, the gap in r²SCAN of a compound with moments on an open d shell can be several times too narrow."]}, "run_times": {"this_property": ["The learned potential PET-OMat, screening of polarisation-switching paths (54 atoms, 2 paths): 60 s on 4 vCPUs (AMD EPYC).", "r²SCAN relaxation, 5 runs (54 atoms, spin-polarised): from 73 s (24 k-points, 2 steps) to 15 min (32 k-points, 29 steps) on 16 vCPUs (AMD EPYC), summing to 39 min.", "r²SCAN single point (54 atoms, 60 k-points, spin-polarised): 2.4 min on 16 vCPUs (AMD EPYC).", "Together these used 11 vCPU-hours."]}}